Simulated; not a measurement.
{"formula": "SO3", "space_group": "P2_1/c", "property": "infrared spectrum", "method": {"name": "r²SCAN+rVV10, from the harmonic vibrations at Γ and the Born charges, with the response to a field in r²SCAN", "program": "dft", "known_error": "In our tests of r²SCAN on 200 measured infrared and Raman lines of 41 crystals, half of the frequencies were within 1.6% and nine in ten within 7%, soft ones worst, but no intensity was compared with a measurement."}, "notes": ["By symmetry, the optical modes are 12Ag + 12Bg, seen in Raman spectra alone; and 11Au + 10Bu, seen in infrared spectra alone.", "The lines are at their harmonic, transverse frequencies. Stability away from Γ wasn't calculated. Only some are described one by one, mostly the strongest. Intensities are areas, averaged over directions and for a mole of the formula as it's written. A relative one has the largest as 100, and is null where symmetry forbids the line. Brackets give the direction of the field that is absorbed. Only the main shares of the kinetic energy are given. A line with no motion named may still stretch bonds.", "The remaining notes are on the crystal's structure and ground state.", "The gap in r²SCAN+rVV10 is typically 20 to 30% too narrow, by our tests."], "structure": {"cell": {"a": 6.062, "b": 4.03, "c": 8.85, "beta": 109.95}, "sites": [["S", "4e", 0.1807, 0.024, 0.295], ["O", "4e", 0.0029, 0.2268, 0.6645], ["O", "4e", 0.2868, 0.1961, 0.4403], ["O", "4e", 0.2977, 0.6472, 0.7059]], "relaxed_in": "r²SCAN+rVV10", "starting_structure": "a measured one from the Crystallography Open Database"}, "values": {"infrared_active_lines": 21, "strongest_line_cm-1": 322, "its_intensity_km_per_mol": 549, "total_intensity_km_per_mol": 2008, "highest_polar_longitudinal_frequency_cm-1": 1532, "lines": [{"frequency_cm-1": 52, "symmetry": "Ag", "relative_intensity": null, "raman_active": true, "kinetic_energy": "O 60%, S 40%"}, {"frequency_cm-1": 322, "symmetry": "Au (∥ b)", "relative_intensity": 100, "raman_active": false, "kinetic_energy": "S 62%, O 38%", "motion": "stretches S–O"}, {"frequency_cm-1": 442, "symmetry": "Au (∥ b)", "relative_intensity": 36, "raman_active": false, "kinetic_energy": "O 73%, S 27%"}, {"frequency_cm-1": 539, "symmetry": "Bu (⊥ b)", "relative_intensity": 16, "raman_active": false, "kinetic_energy": "O 77%, S 23%"}, {"frequency_cm-1": 671, "symmetry": "Au (∥ b)", "relative_intensity": 32, "raman_active": false, "kinetic_energy": "O 99%", "motion": "stretches S–O"}, {"frequency_cm-1": 782, "symmetry": "Bu (⊥ b)", "relative_intensity": 16, "raman_active": false, "kinetic_energy": "S 52%, O 48%", "motion": "stretches S–O"}, {"frequency_cm-1": 791, "symmetry": "Bu (⊥ b)", "relative_intensity": 49, "raman_active": false, "kinetic_energy": "O 87%", "motion": "stretches S–O"}, {"frequency_cm-1": 1211, "symmetry": "Bu (⊥ b)", "relative_intensity": 43, "raman_active": false, "kinetic_energy": "O 81%, S 19%", "motion": "stretches S–O"}, {"frequency_cm-1": 1493, "symmetry": "Bu (⊥ b)", "relative_intensity": 48, "raman_active": false, "kinetic_energy": "O 52%, S 48%", "motion": "stretches S–O"}, {"frequency_cm-1": 1523, "symmetry": "Bg", "relative_intensity": null, "raman_active": true, "kinetic_energy": "O 52%, S 48%", "motion": "stretches S–O"}], "all_absorbing_lines_cm-1": [82, 142, 198, 232, 258, 320, 322, 335, 442, 458, 539, 577, 588, 633, 671, 782, 791, 1211, 1258, 1493, 1496], "their_relative_intensities": [0, 0, 0, 0, 0, 5, 100, 1, 36, 4, 16, 0, 0, 0, 32, 16, 49, 43, 0, 48, 15]}, "ground_state": {"method": "r²SCAN+rVV10", "program": "dft", "energy_above_hull_meV_per_atom": 0, "magnetic_order": "none"}, "notes_on_the_results": {"notes": ["The Born charges, as means over directions and each element's atoms, are 3.30 for S and −1.10 for O.", "The remaining notes are on the crystal's structure and ground state.", "Its volume ends 8% smaller than in the measured structure from which it began. The calculation leaves out thermal and zero-point expansion."]}, "run_times": {"this_property": ["r²SCAN+rVV10 finite-difference Γ-point phonons with their ground state (16 atoms, 50 k-points): 4.5 min on 16 vCPUs (AMD EPYC).", "r²SCAN DFPT permittivity and Born charges with their ground state (16 atoms, 50 k-points): 77 s on 16 vCPUs (AMD EPYC).", "Together these used 93 vCPU-minutes."]}}